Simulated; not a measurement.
{"formula": "Bi2O3", "space_group": "Pbcn", "property": "elastic stiffness", "method": {"name": "r²SCAN, from the stresses under strains of about 1% with the atoms relaxed, at 0 K", "program": "dft", "known_error": "In our tests of r²SCAN on semiconductors and insulators without moments, the bulk modulus was typically 6% from the measured one (167 crystals), and the shear modulus 4%, mostly too high (57)."}, "notes": ["The constants are the independent ones, in Voigt's notation, with x along a and y in the plane of a and b.", "The first three moduli are a polycrystal's, as Hill's means of Reuss's and Voigt's bounds, and they give the sound speeds and the Debye temperature. The hydrostatic bulk modulus is a single crystal's, in the limit of zero pressure. The minimum conductivity is Cahill's estimate of what vibrations alone would carry in the same solid fully disordered, at high temperature, and isn't the crystal's.", "An elastically stable crystal can still have unstable vibrations.", "The values leave out spin–orbit coupling.", "The remaining notes are on the crystal's structure and ground state.", "With spin–orbit coupling a gap in r²SCAN is usually too narrow, so it needn't be nearer the real one than the gap without."], "caution": "Some of these results are doubtful; see the notes after them.", "structure": {"cell": {"a": 12.097, "b": 5.287, "c": 5.511}, "sites": [["Bi", "8d", 0.1248, 0.2052, 0.0533], ["O", "4c", 0, 0.9538, 0.25], ["O", "8d", 0.2006, 0.1166, 0.4098]], "relaxed_in": "r²SCAN", "starting_structure": "a calculated one from the Alexandria database"}, "values": {"bulk_modulus_GPa": 31.6, "shear_modulus_GPa": 23.2, "young_modulus_GPa": 55.9, "poisson_ratio": 0.21, "elastically_stable": true, "elastic_constants_GPa": {"C11": 91.3, "C12": 17.9, "C13": 38.5, "C22": 26.8, "C23": 7.0, "C33": 112, "C44": 10.2, "C55": 34.5, "C66": 36.2}, "density_g_per_cm3": 8.78, "hydrostatic_bulk_modulus_GPa": 23.6, "bulk_modulus_bounds_GPa": [23.6, 39.7], "shear_modulus_bounds_GPa": [19.1, 27.3], "universal_anisotropy_index": 2.8, "bulk_over_shear_modulus": 1.36, "young_moduli_along_x_y_z_GPa": [69.0, 23.3, 95.8], "linear_compressibilities_along_x_y_z_per_TPa": [1.53, 34.7, 6.24], "longitudinal_sound_speed_km_per_s": 2.67, "transverse_sound_speed_km_per_s": 1.63, "mean_sound_speed_km_per_s": 1.8, "debye_temperature_K": 205, "minimum_lattice_thermal_conductivity_W_per_m_K": 0.49}, "measured": ["Measured on Bi2O3 (α, P21/c): Debye temperature 316 K.", "Measured on Bi2O3 (β (tetragonal)): Young's modulus 90 GPa (490 nm film on fused quartz, (021) oriented, nanoindentation).", "Measured on Bi2O3 (alpha, monoclinic, P21/c): bulk modulus 85.4 GPa (powder, 300 K, high-pressure synchrotron XRD).", "Measured on Bi2O3 (bismite, P21/c): density 9.37 g/cm³.", "Measured on Bi2O3 (α (bismite), P21/c): density 9.371 g/cm³ (298 K, X-ray density).", "Measured on Bi2O3 (phase not stated): density 9.044 g/cm³ (from fused basic nitrate)."], "ground_state": {"method": "r²SCAN", "program": "dft", "energy_above_hull_meV_per_atom": 6, "magnetic_order": "none"}, "notes_on_the_results": {"notes": ["The crystal is so anisotropic that its polycrystal's moduli are only a rough guide.", "The remaining notes are on the crystal's structure and ground state.", "The crystal lies 6 meV per atom above another structure of this formula, a measured one (COD 1526458) in space group P2_1/c.", "Without spin–orbit coupling, a wide gap in r²SCAN of an oxide of Bi is typically within about 10% of the measured edge of absorption."]}, "run_times": {"this_property": ["r²SCAN relaxation in a fixed cell for the elastic constants, 7 runs (20 atoms, 60 k-points): from 11 s (3 steps) to 42 s (6 steps) on 16 vCPUs (AMD EPYC), summing to 2.7 min."]}}